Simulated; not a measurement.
{"formula": "YFeCoP2", "space_group": "I-4m2", "property": "plasma frequency and Fermi velocity", "method": {"name": "r²SCAN", "program": "The DFT code and BoltzTraP2 26.3.1", "known_error": "In our tests on 28 metals, its plasma frequencies missed the measured ones by 13% in the median and were mostly too high, most of all in the magnets Fe and FeSn, at 1.7 and 2.6 times the measured."}, "notes": ["BoltzTraP2 interpolated the bands from 210 irreducible k-points. The sums over the Fermi surface are at 300 K, without spin–orbit coupling. The plasma frequency is Drude's, unscreened. All electrons are taken to have one mean free path λ, which isn't calculated. Correlations that make electrons heavier are left out.", "These are the figures of the magnetic order that is given, and can change much with that order.", "The remaining notes are on the crystal's structure and ground state.", "r²SCAN puts the magnetic metals Cr, Fe and Co too low in energy beside many of their compounds, so one that has been made can seem unstable, most of all where that element is among its competing phases.", "r²SCAN can give a metal moments that are too large, or that the real one lacks, and can choose the wrong order."], "values": {"plasma_frequency_eV": 2.4, "rms_fermi_velocity_1e5_m_per_s": 2.7, "resistivity_times_mean_free_path_1e-16_ohm_m2": 25.4, "lowest_plasma_frequency_eV": 1.87, "highest_plasma_frequency_eV": 3.21, "resistivity_times_mean_free_path_along_best_axis_1e-16_ohm_m2": 15.9, "resistivity_times_mean_free_path_along_worst_axis_1e-16_ohm_m2": 36.2}, "structure": {"cell": {"a": 3.843, "c": 9.416}, "sites": [["Y", "2a", 0, 0, 0], ["Fe", "2c", 0, 0.5, 0.25], ["Co", "2d", 0, 0.5, 0.75], ["P", "4e", 0, 0, 0.3675]], "relaxed_in": "r²SCAN", "starting_structure": "a calculated one from the Open Quantum Materials Database"}, "ground_state": {"method": "r²SCAN", "program": "dft", "energy_above_hull_meV_per_atom": 64, "magnetic_order": "antiferromagnetic"}, "notes_on_the_results": {"notes": ["The plasma frequency is 1.87 eV in the ab plane and 3.21 along c, with a root mean square of 2.40. On their own k-mesh, these sums have 0.42 states per eV and atom at the Fermi level.", "The resistivity times λ is 36.2 × 10⁻¹⁶ Ω m² in the ab plane and 15.9 along c, with a harmonic mean of 25.4."]}, "run_times": {"this_property": ["r²SCAN single point with band energies, 5 runs (20 atoms, 392 k-points, spin-polarised): from 41 s (bands at 38 k-points) to 2.7 min (bands at 320 k-points) on 16 vCPUs (AMD EPYC), summing to 8.6 min.", "BoltzTraP2, band interpolation and Boltzmann transport, 3 runs (20 atoms, 18 bands): from 6 s (38 irreducible k-points) to 7 s (210 irreducible k-points) on 4 vCPUs (AMD EPYC), summing to 19 s.", "Together these used 2.3 vCPU-hours."]}}